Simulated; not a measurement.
{"material": "amorphous Sb₃₁As₁₃Se₅₆", "nominal_atomic_percent": {"As": 13.0, "Sb": 31.0, "Se": 56.0}, "how_its_cells_were_made": "A learned potential (a NEP) cooled 6 melts of about 100 atoms (starting temperature 1200 K) at 0.7 K/ps, under 0.3 GPa, and another, PET-MAD, annealed them. VASP, in r²SCAN+rVV10 without spin, then relaxed each glass's atoms and volume at 0 K. The melts were cooled under a load, which was chosen to bring six trial glasses near their measured densities. So fast a quench leaves more disorder than a real glass has, and the composition may really crystallise or unmix.", "cell": "Number 4 of 6. One cell's values scatter about the glass's.", "atoms_in_the_cell": {"As": 13, "Sb": 31, "Se": 56}, "structure": {"method": "A learned potential's quench, last relaxed in r²SCAN+rVV10 by our DFT code.", "cubic_cell_side_angstrom": 14.458, "positions_angstrom": {"As": [[0.45, 13.5, 0.51], [10.36, 2.3, 13.41], [5.44, 8.22, 2.0], [6.86, 5.31, 7.23], [9.21, 1.5, 1.1], [1.55, 11.96, 7.93], [7.05, 0.88, 3.96], [2.49, 10.0, 9.29], [7.52, 6.65, 9.2], [2.44, 9.87, 2.43], [8.08, 7.76, 13.92], [1.34, 3.44, 11.01], [12.99, 0.38, 1.4]], "Sb": [[10.49, 8.29, 12.02], [13.0, 7.14, 8.85], [11.42, 0.01, 11.48], [7.26, 10.0, 8.15], [11.38, 5.23, 5.68], [8.15, 4.77, 1.56], [11.44, 9.21, 6.29], [10.46, 4.87, 14.11], [9.66, 12.57, 4.88], [8.71, 8.71, 3.82], [7.15, 2.19, 9.05], [0.83, 11.61, 3.76], [7.7, 11.94, 13.44], [1.74, 5.07, 4.18], [4.21, 2.69, 2.81], [13.46, 5.21, 14.16], [4.67, 13.56, 11.74], [1.12, 10.8, 12.91], [4.64, 12.86, 1.39], [5.82, 5.28, 10.81], [3.56, 8.23, 5.91], [5.31, 12.87, 6.48], [12.32, 13.44, 7.53], [1.72, 6.08, 10.91], [1.89, 0.32, 8.63], [1.58, 0.88, 13.29], [13.38, 2.57, 7.84], [12.77, 7.67, 2.41], [3.5, 4.27, 14.1], [11.88, 10.97, 0.29], [8.55, 13.34, 9.65]], "Se": [[3.65, 5.34, 2.28], [5.14, 4.01, 8.48], [11.38, 5.17, 8.31], [4.68, 10.23, 3.28], [13.8, 11.21, 7.44], [10.08, 3.12, 2.6], [0.65, 9.4, 10.71], [4.76, 14.33, 3.63], [11.72, 14.14, 5.07], [8.5, 3.54, 7.3], [4.16, 0.44, 14.02], [7.18, 13.2, 1.23], [14.1, 10.51, 1.52], [11.2, 8.85, 9.61], [13.54, 5.14, 2.27], [1.77, 8.25, 7.83], [13.05, 7.17, 5.39], [9.26, 7.72, 6.2], [13.41, 3.53, 5.43], [4.11, 0.68, 7.45], [9.96, 1.06, 9.41], [2.03, 6.33, 13.51], [0.17, 0.49, 6.63], [13.58, 5.83, 10.98], [7.88, 8.87, 11.78], [11.13, 13.3, 1.16], [1.58, 13.89, 2.6], [3.61, 2.87, 11.5], [6.59, 7.06, 3.74], [10.53, 12.04, 10.67], [6.88, 10.52, 5.69], [2.11, 12.72, 11.43], [1.63, 8.26, 4.04], [10.2, 7.0, 2.42], [7.59, 14.19, 12.09], [12.7, 1.95, 13.99], [7.23, 9.5, 0.96], [5.46, 11.84, 8.89], [6.39, 6.11, 13.98], [2.79, 11.58, 5.92], [13.63, 0.42, 10.42], [6.18, 3.05, 4.51], [7.14, 2.59, 0.52], [10.04, 11.78, 7.3], [2.3, 2.55, 4.53], [13.12, 11.63, 12.56], [7.45, 3.35, 11.35], [13.15, 7.78, 14.17], [3.49, 5.63, 6.01], [7.69, 0.04, 6.12], [1.52, 2.84, 0.57], [11.3, 10.4, 4.03], [5.22, 11.31, 12.9], [5.6, 8.04, 8.63], [10.08, 5.75, 11.68], [1.4, 3.32, 8.57]]}}, "density": {"method": "The volume that VASP's r²SCAN+rVV10 gave after the learned potential's quench.", "known_error": "It was about 4% under the measured density in 32 chalcogenide glasses and films.", "g_per_cm3": 5.04}, "thermal_conductivity": {"method": "Calculated by the harmonic theory of Allen and Feldman, in r²SCAN+rVV10 without spin, by our plane-wave PAW DFT code. That relaxed the cell's atoms again at its volume, to 0.003 eV/Å, and found its force constants by perturbation theory, at 300 eV and Γ. They were interpolated to 4×4×4 wavevectors, with the long-ranged forces of the Born charges. A mode's diffusivity sums its couplings to the others by the heat flux, and we gave that sum's delta function a Gaussian's standard deviation of 0.34 meV, which is four spacings of the lower half of the modes. The modes have Bose–Einstein statistics, and the structure is frozen at every temperature. Anharmonicity, the long free paths of sound waves, any electrons' heat and a film's interfaces are left out.", "known_error": "It usually reads low, and it failed its check on changes. For about 35 chalcogenide glasses and films at room temperature, it gave a median of about 0.75 of the measured value, and 0.6 to 1.15 for eight in ten. Most bulk selenides read about 0.7, as did Ge₂Sb₂Te₅, the best-measured film, while one laboratory's films and two Te-rich glasses mostly read high. It followed the changes among bulk Ge–Ga–Se glasses, but among like tellurides it did worse than assuming none. Other temperatures are unchecked, and many such glasses soften or crystallise below 600 K.", "at_300_k_w_per_m_k": 0.172, "along_x_y_and_z_at_300_k_w_per_m_k": [0.167, 0.182, 0.166], "by_temperature_w_per_m_k": {"100 K": 0.155, "150 K": 0.165, "200 K": 0.169, "250 K": 0.171, "300 K": 0.172, "400 K": 0.173, "500 K": 0.173, "600 K": 0.174}}, "dielectric_response": {"method": "Perturbation theory in r²SCAN+rVV10 by our DFT code, on one shifted k-point, with the ions' part from the harmonic modes at Γ. One soft mode can dominate that part in a cell.", "known_error": "These weren't checked against measurements, and defect levels in a quenched cell's gap can inflate them. In 99 chalcogenide cells the electronic constant was a median 6% above that of a method in VASP, and the static one 9%. In this cell, the program warned that the k-points may be too few for this response.", "electronic_dielectric_constant": 10.7, "static_dielectric_constant": 28.4, "mean_born_charges_e": {"As": 1.04, "Sb": 3.26, "Se": -2.05}}, "run_times": ["r²SCAN+rVV10 relaxation, perturbation theory with a field and Allen–Feldman sums in our DFT code (100 atoms): 994 s on 16 vCPUs (AMD EPYC)."]}